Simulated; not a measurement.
{"formula": "RbPuO3(SeO3)", "space_group": "P1", "property": "magnetic ground state among collinear orders", "method": {"name": "r²SCAN", "program": "dft", "known_error": "On compounds of Ce, Yb and the actinides in our tests, it told rightly whether a magnet has a net moment or is an antiferromagnet in 29 of 41, and gave moments to 30 of 43 that have no magnetic order."}, "notes": ["The moments are spins alone, and a site's is that within a sphere whose radius is about 0.4 of its atom's shortest bond.", "A label such as O1 counts that element's sites, in the structure's order.", "The values with spin–orbit coupling rest on a further run, with no atom moved and the spins started along c. All the others leave it out. A small change in an actinide's spin doesn't show that the coupling matters little.", "A partly filled 5f shell has several states in r²SCAN, and a calculation can end in one that is up to 0.1 eV per atom above the lowest, with another gap and another ranking of the magnetic orders.", "The moments on plutonium are the spins alone, without the orbital moment, which opposes the spin and is usually as large or larger. The real moments on plutonium, and their order, may be quite different, or they may vanish.", "r²SCAN puts the filled 5f levels of plutonium too high and the empty ones too low, so the real gap may be much wider than r²SCAN's, as it was by 1.5 to 2 eV in our tests of three dioxides.", "With spin–orbit coupling a gap in r²SCAN is usually too narrow, so it needn't be nearer the real one than the gap without."], "caution": "Some of these results are doubtful; see the notes after them.", "structure": {"cell": {"a": 5.853, "b": 5.645, "c": 6.179, "alpha": 88.98, "beta": 60.12, "gamma": 89.63}, "sites": [["Rb", "1a", 0, 0, 0], ["Pu", "1a", 0.6593, 0.5227, 0.669], ["Se", "1a", 0.2604, 0.5386, 0.418], ["O", "1a", 0.0251, 0.7133, 0.3919], ["O", "1a", 0.0347, 0.3607, 0.655], ["O", "1a", 0.365, 0.7179, 0.5699], ["O", "1a", 0.4057, 0.3303, 0.916], ["O", "1a", 0.6219, 0.7388, 0.8917], ["O", "1a", 0.7062, 0.3241, 0.429]], "relaxed_in": "r²SCAN", "starting_structure": "a calculated one from the Alexandria database"}, "values": {"magnetic_order": "ferromagnetic", "kind_of_order_is_decided_in_this_method": false, "net_moment_μB_per_formula_unit": 1.0, "magnetisation_T": 0.066, "site_moments_μB": {"Pu": 0.97, "O1": -0.04, "O4": -0.1, "O5": -0.05, "O6": -0.05}, "with_spin_orbit": {"sizes_of_spin_moments_μB": {"Pu": 0.91}, "net_spin_moment_μB_per_formula_unit": 0.95}, "without_it_on_the_same_k_points": {"sizes_of_spin_moments_μB": {"Pu": 0.97}, "net_spin_moment_μB_per_formula_unit": 1.0}, "list_of_orders": [{"order": "spins opposed in all of the Pu–Pu pairs at 5.64 Å, none at 5.85 Å and all at 6.03 Å", "energy_meV_per_magnetic_atom": -0.1}, {"order": "spins opposed in all of the Pu–Pu pairs at 5.64 Å, none at 5.85 Å and none at 6.03 Å", "energy_meV_per_magnetic_atom": 0.0}, {"order": "spins opposed in none of the Pu–Pu pairs at 5.64 Å, none at 5.85 Å and all at 6.03 Å", "energy_meV_per_magnetic_atom": 0.0}, {"order": "parallel spins", "energy_meV_per_magnetic_atom": 0}]}, "ground_state": {"method": "r²SCAN", "program": "dft", "energy_above_hull_meV_per_atom": 146}, "notes_on_the_results": {"notes": ["By their coarse meshes of k-points, the list's energies can be several meV off.", "The lowest orders that were compared lie within 1 meV per magnetic atom of each other, so in this method the crystal would order only below about 10 K, if at all, unless other pairs of spins couple more strongly.", "The magnetic order is undecided, since the lowest states are too close to rank with confidence. One of them has opposed spins and no net moment, and the values are for another.", "This is the lowest state found from nine collinear starts. The list's distances and energies, per Pu, are from rougher runs with fewer k-points, on the structure relaxed from parallel spins. With the full k-points, and relaxed only where that promised a gain, the best other state lies within 0.1 meV per Pu of it. In the rougher runs, an opposed order at +0.1 meV per Pu has a gap in r²SCAN that is 0.07 eV wider than parallel spins'. The list leaves out further states, from +0.1 up."]}}